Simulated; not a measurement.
{"formula": "ZrSiO4", "space_group": "I4_1/amd", "property": "the gap and the moments in a hybrid functional", "method": {"name": "a hybrid functional, starting from the crystal as relaxed in r²SCAN", "program": "dft", "settings": {"hybrid": "B3LYP"}, "run_in": "B3LYP", "as_run": ["The DFT code calculated the crystal as relaxed in r²SCAN, with no atom moved, in B3LYP, which has 20% exact exchange at every range, with parameters fitted to molecules."], "in_general": "Bands and any moments are made self-consistent in the hybrid from the ground state's magnetic order, with atoms held and without spin–orbit coupling. The less a crystal screens, the more exact exchange it needs. In our tests against 125 nonmagnetic solids' measured gaps, HSE06 was mostly nearer where PBE0 gave under 5 eV, which averaged 0.5 too wide. PBE0 was nearer above. Beyond 6.5 eV both fell short. The DFT code gives the levels and the moments, and our own scripts find the band edges among them."}, "notes": ["The DFT code calculated the crystal as relaxed in r²SCAN, with no atom moved, in B3LYP, which has 20% exact exchange at every range, with parameters fitted to molecules."], "structure": {"origin_choice": 2, "cell": {"a": 6.624, "c": 5.988}, "sites": [["Zr", "4a", 0, 0.75, 0.125], ["Si", "4b", 0, 0.25, 0.375], ["O", "16h", 0, 0.066, 0.1959]], "relaxed_in": "r²SCAN", "starting_structure": "a measured one from the Crystallography Open Database"}, "values": {"band_gap_by_B3LYP_in_eV": 6.74}, "notes_on_the_results": {"notes": ["Band gap (B3LYP): 6.74 eV, indirect, from Γ to a point near k = (0.42, 0.39, 0.45). The least direct gap is 6.99 eV, at Γ. r²SCAN's own gap is 5.24 eV, and its least direct gap is 5.46 eV. Here k is in the reciprocal axes of the conventional cell."]}, "run_times": {"this_calculation": ["B3LYP single point with band energies (12 atoms, 45 k-points, bands at 5 k-points): 26 s on 16 vCPUs (AMD EPYC)."]}}